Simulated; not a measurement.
{"formula": "Os2OF8", "space_group": "C2/m", "property": "effective masses", "method": {"name": "r²SCAN+rVV10 without spin–orbit coupling or phonons, as the bare bands' conductivity masses, averaged over each edge's carriers at 300 K", "program": "The DFT code and BoltzTraP2 26.3.1"}, "notes": ["A carrier's mass is the harmonic mean over directions.", "The distance to the next band is the least at one k-point, among the states within 0.1 eV of the edge.", "Spin–orbit coupling on its heavy atoms can change the masses markedly.", "The moments are held in their order, which a real crystal may have lost at 300 K. Another order, even of nearly the same energy, can halve or double a heavy mass.", "Values are capped at 50 mₑ. A heavier mass is only rough, and the interpolation's noise can make it far too light.", "The remaining notes are on the crystal's structure and ground state.", "Without a U, the gap in r²SCAN+rVV10 of a compound with moments on an open d shell can be several times too narrow.", "With spin–orbit coupling a gap in r²SCAN+rVV10 is usually too narrow, so it needn't be nearer the real one than the gap without.", "The magnetic orders were compared without spin–orbit coupling, which is strong on Os, and can change which is lowest.", "r²SCAN+rVV10 can choose the wrong magnetic order, or give one to a crystal that really has none."], "caution": "Some of these results are doubtful; see the notes after them.", "structure": {"cell": {"a": 5.938, "b": 8.584, "c": 6.265, "beta": 89.96}, "sites": [["Os", "4i", 0.1134, 0, 0.7335], ["O", "2a", 0, 0, 0], ["F", "4i", 0.1893, 0, 0.4193], ["F", "4i", 0.4109, 0, 0.8108], ["F", "8j", 0.1127, 0.2175, 0.7126]], "relaxed_in": "r²SCAN+rVV10", "starting_structure": "a calculated one from the Alexandria database"}, "values": {"electron_mass_mₑ": 6.6, "electron_masses_by_direction_mₑ": {"at 4° from the normal to the ab plane": 2.4, "at 4° from a": 34, "along b": "over 50"}, "electron_density_of_states_mass_mₑ": 17, "effective_density_of_conduction_states_at_300_K_per_cm3": 1.8e+21, "distance_to_the_next_conduction_band_of_its_spin_eV": 0.0, "hole_mass_mₑ": 11, "hole_masses_by_direction_mₑ": {"at 10° from the normal to the ab plane": 6.3, "along b": 9.2, "at 10° from a": "over 50"}, "hole_density_of_states_mass_mₑ": 12, "effective_density_of_valence_states_at_300_K_per_cm3": 1e+21, "distance_to_the_next_valence_band_of_its_spin_eV": 0.0}, "ground_state": {"method": "r²SCAN+rVV10", "program": "dft", "energy_above_hull_meV_per_atom": 49, "magnetic_order": "antiferromagnetic"}, "notes_on_the_results": {"notes": ["Electrons: 2.36 mₑ at 4° from the normal to the ab plane, 33.6 at 4° from a and 1700 along b, with a harmonic mean of 6.60. Their density-of-states mass, with all bands and valleys, is 17.1 mₑ. Two bands of one spin meet at the edge, to within 5 meV.", "Holes: 6.27 mₑ at 10° from the normal to the ab plane, 9.19 along b and 71 at 10° from a, with a harmonic mean of 10.6. Their density-of-states mass, with all bands and valleys, is 11.7 mₑ. At the edge's own wavevector, the next band of its spin lies 0.11 eV lower. Among the states within 0.1 eV of the edge, that vertical distance falls to zero.", "The gap of these bands, 1.65 eV, is well under HSE06's, 3.12, so their edges may be other states than the real ones, or have other shapes.", "The magnetic cell is twice as large as the crystal's primitive cell. That folds the bands, so the next band can be the same one, brought from another wavevector."], "on_the_method": {"known_error": "We have no test on magnets or on bands as narrow as its electrons' and holes', whose masses depend strongly on the functional, and whose real carriers often hop as small polarons."}}, "run_times": {"this_property": ["r²SCAN+rVV10 single point with band energies, 5 runs (22 atoms, 180 k-points, spin-polarised): from 25 s (bands at 2 k-points) to 1.7 min (bands at 320 k-points) on 16 vCPUs, summing to 4.1 min.", "BoltzTraP2, band interpolation and Boltzmann transport (22 atoms, 24 bands, 234 irreducible k-points): 7 s on 4 vCPUs (Intel Xeon).", "Together these used 66 vCPU-minutes."]}}